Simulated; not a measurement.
{"formula": "ScCoSn2", "space_group": "Cmcm", "property": "plasma frequency and Fermi velocity", "method": {"name": "r²SCAN", "program": "The DFT code and BoltzTraP2 26.3.1", "known_error": "In our tests on 28 metals, its plasma frequencies missed the measured ones by 13% in the median and were mostly too high, most of all in the magnets Fe and FeSn, at 1.7 and 2.6 times the measured."}, "notes": ["BoltzTraP2 interpolated the bands from 228 irreducible k-points. The sums over the Fermi surface are at 300 K, without spin–orbit coupling. The plasma frequency is Drude's, unscreened. All electrons are taken to have one mean free path λ, which isn't calculated. Correlations that make electrons heavier are left out.", "These are the figures of the magnetic order that is given, and can change much with that order.", "The remaining notes are on the crystal's structure and ground state.", "r²SCAN puts the magnetic metals Cr, Fe and Co too low in energy beside many of their compounds, so one that has been made can seem unstable, most of all where that element is among its competing phases. r²SCAN puts grey tin, the reference for Sn, about 0.1 eV per atom too far below white tin, the metal (against the real difference in Mehl et al., arXiv:2010.07168). So a metal's formation energy can be about 0.1 eV too high for each Sn atom, as our fit to measured intermetallics also finds, with a wide scatter. That changes its energy above the hull only where elemental Sn is a competing phase."], "caution": "The crystal's structure or ground state is in some doubt; see the notes after the results.", "structure": {"cell": {"a": 4.136, "b": 10.395, "c": 7.069}, "sites": [["Sc", "4c", 0, 0.0664, 0.25], ["Co", "4c", 0, 0.7968, 0.25], ["Sn", "8f", 0, 0.3593, 0.0414]], "relaxed_in": "r²SCAN", "starting_structure": "a calculated one from the Alexandria database"}, "values": {"plasma_frequency_eV": 3.22, "rms_fermi_velocity_1e5_m_per_s": 4.35, "resistivity_times_mean_free_path_1e-16_ohm_m2": 22.2, "lowest_plasma_frequency_eV": 2.64, "highest_plasma_frequency_eV": 3.54, "resistivity_times_mean_free_path_along_best_axis_1e-16_ohm_m2": 19.6, "resistivity_times_mean_free_path_along_worst_axis_1e-16_ohm_m2": 28.7, "spin_polarisation_of_current_percent": 20}, "ground_state": {"method": "r²SCAN", "program": "dft", "energy_above_hull_meV_per_atom": 65, "magnetic_order": "ferromagnetic", "kind_of_order_is_decided_in_this_method": false}, "notes_on_the_results": {"notes": ["The plasma frequency is 3.54 eV along b, 3.40 along a and 2.64 along c, with a root mean square of 3.22.", "The resistivity times λ is 19.6 × 10⁻¹⁶ Ω m² along b, 20.3 along a and 28.7 along c, with a harmonic mean of 22.2.", "The mean plasma frequency is 2.49 eV for the majority spin and 2.04 eV for the minority spin, which add in squares. In these sums the two spins have 0.26 and 0.14 states per eV and atom, with root-mean-square velocities of 4.20 and 4.61 × 10⁵ m/s. With one relaxation time, the current's spin polarisation is 20%, in favour of the majority spin.", "The remaining notes are on the crystal's structure and ground state.", "The magnetic order is undecided, since the lowest states are too close to rank with confidence. DFT often gives a metal weak moments that the real one lacks, so this one's may not be real."]}, "run_times": {"this_property": ["r²SCAN single point with band energies, 3 runs (8 atoms, 768 k-points, spin-polarised): from 13 s (bands at 102 k-points) to 27 s (bands at 320 k-points) on 16 vCPUs (AMD EPYC), summing to 59 s.", "BoltzTraP2, band interpolation and Boltzmann transport, 2 runs (8 atoms, 12 bands): 5 s (102 irreducible k-points) and 6 s (228 irreducible k-points) on 4 vCPUs (AMD EPYC).", "Together these used 16 vCPU-minutes."]}}